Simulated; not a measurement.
{"formula": "MnH2P2O7", "space_group": "C2/c", "property": "refractive index and optical absorption", "method": {"name": "r²SCAN+U by independent particles, moved to HSE06's gap, without excitons, local fields, phonons or spin–orbit coupling", "program": "dft", "known_error": "We have no test on magnets, and in our tests on 54 other crystals with direct gaps over 1.2 eV, it missed the refractive index measured below the gap by 3% on average."}, "notes": ["In a magnet one shift for all transitions is crude, and those within an ion's own shell, which colour many such crystals, are missing.", "The onsets share the error of HSE06's gap. We have no test on such salts of divalent manganese, and in our tests on ten ionic halides without moments, to which it gave 4 to 6 eV, HSE06 was 1.1 to 2.6 eV narrower than the measured band gap.", "The remaining notes are on the crystal's structure and ground state.", "In our tests on oxides of divalent Mn or Ni, the gap in r²SCAN with a U was mostly too narrow, by up to 1.8 eV.", "r²SCAN+U can choose the wrong magnetic order, or give one to a crystal that really has none."], "values": {"refractive_index_at_long_wavelengths": 1.6, "electronic_permittivity": 2.57, "refractive_index_at_589_nm": 1.62, "refractive_index_at_589_nm_by_polarisation": {"at 48° from c": 1.59, "at 37° from a": 1.6, "along b": 1.66}, "birefringence_at_long_wavelengths": 0.071, "birefringence_at_589_nm": 0.073, "abbe_number": 76, "onset_of_direct_absorption_at_1_per_μm_eV": 6.58, "onset_above_band_gap_eV": 0.76, "onset_of_direct_absorption_at_10_per_μm_eV": 8.3, "direct_absorption_at_589_nm_per_μm": 0, "efficiency_of_an_ideal_solar_cell_0.5_μm_thick_by_direct_absorption_percent": 0.0}, "structure": {"cell": {"a": 7.107, "b": 7.893, "c": 9.412, "beta": 101.03}, "sites": [["Mn", "4a", 0, 0, 0], ["H", "8f", 0.2016, 0.2947, 0.1417], ["P", "8f", 0.1686, 0.3774, 0.687], ["O", "4e", 0, 0.5303, 0.25], ["O", "8f", 0.0935, 0.2246, 0.6033], ["O", "8f", 0.1807, 0.1745, 0.1725], ["O", "8f", 0.2439, 0.0158, 0.8889]], "relaxed_in": "r²SCAN+U (U = 1.7 eV on Mn)", "starting_structure": "a calculated one from the Materials Project"}, "ground_state": {"method": "r²SCAN+U", "program": "dft", "energy_above_hull_meV_per_atom": 0, "magnetic_order": "antiferromagnetic"}, "notes_on_the_results": {"notes": ["Every transition is moved up by 1.10 eV, which makes the least direct gap 5.83 eV, as in HSE06. That is also its band gap, to within 0.02 eV.", "The transition across r²SCAN+U's least direct gap is forbidden or nearly so: its Kane energy 2|p|²/m is under 0.01 eV. The first transition at that point whose mean Kane energy is 1 eV or more lies 2.66 eV higher.", "Direct absorption that is under 1 per μm, but can still matter in a thick piece, begins at the least direct gap of 5.83 eV.", "Some polarisation reaches 1 per μm at 6.48 eV, and at 7.11 eV all of them do, a spread of 0.63 eV. The first polarisation lies at 24° from a and the last perpendicular to the ab plane, 66° apart. In between, the strongest absorption falls back to 0.92 per μm, at 6.91 eV.", "Up to 13 eV, the mean ε₂, smoothed, has peaks of 0.22 at 7.3 eV, 1.3 at 8.8 eV and 3.1 at 12.3 eV."]}, "run_times": {"this_property": ["HSE06 single point with band energies (48 atoms, 12 k-points, bands at 7 k-points, spin-polarised): 97 s on 16 vCPUs (AMD EPYC).", "r²SCAN+U single point with independent-particle optics, 2 runs (48 atoms, 72 k-points, spin-polarised): 96 s (1 k-point for the optics, 101 empty bands) and 49 min (142 empty bands) on 16 vCPUs (AMD EPYC).", "Together these used 14 vCPU-hours."]}}